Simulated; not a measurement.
{"property": "hyperfine couplings of a paramagnetic defect, as ESR and ENDOR would see them", "host": "diamond", "formula": "C", "defect": "Al on a site of C", "symbol": "Al_C", "charge": 1, "spin_S": "1", "method": "Every coupling is calculated by DFT, and not measured, in the plane-wave PAW program VASP 6.6.1 (a patched build), with the tensors as in Szász, Hornos, Marsman and Gali (Phys. Rev. B 88, 075202). Each is under its method's name: the screened hybrid HSE06; DD-PBE0, an unscreened hybrid with a share of 1/ε∞ = 0.173 of exact exchange (with ε∞ from r²SCAN in our DFT code); the meta-GGA r²SCAN; or the GGA PBEsol. With less exact exchange a trapped carrier tends to spread further. The cell has 216 sites, on r²SCAN's lattice from our DFT code, with the Γ point alone, a cutoff of 400 eV and the PAW files Al_GW and C. The starting structure and the spin came from an earlier search over sites, shapes and spins, in r²SCAN and HSE06 in our DFT code. HSE06 relaxed it at that spin, aiming at forces under 0.05 eV/Å. Each method was then made self-consistent at that one structure and spin, from HSE06's orbitals. The contact term includes VASP's perturbative term for the core's polarisation at C, which VASP finds with a GGA's potential in every method. It leaves out the frozen core's polarisation at Al. The calculation is scalar-relativistic, with no spin–orbit coupling, and so has no g shift and no orbital term. It has no vibrations either. Nuclear spins, moments and abundances are from EasySpin's table, after Stone (IAEA INDC(NDS)-0658 and 0650).", "lab_check": "For nuclei other than transition-metal guests' own, the method passed its check against 73 measured couplings of 45 centres: HSE06's median error in a coupling's size was 7%, with 65 within 30%. DD-PBE0's was 7%, r²SCAN's 10% and PBEsol's 19%. HSE06's median error in 16 measured quadrupole couplings' sizes was 8%, and 58 of 71 centres had the point group of their source's model. Signs weren't checked, and many of the measured values were read from abstracts or from others' tables. Another 8 measured centres have no finished calculation.", "known_error": "In tests in HSE06 on a few centres, the largest coupling of the atom with the most spin changed by up to 7% in a cell twice as large (5 centres, in SiC, AlN, Si₃N₄ and HfO₂), by up to 3% with a higher cutoff and finer grids (9 centres), and by under 1% when relaxed further (10). In the first two of those tests, weaker couplings changed by up to 11% and 6%. All of those were at the Γ point. For five more centres in smaller cells of InGaZnO₄, In₂O₃ and ZnO, three of them at a mean-value point, the higher cutoff and finer grids changed none by over 4%. In narrower gaps the spin reaches further, and the errors are larger: for Se⁺ in Si, in PBEsol, 512 sites on a mesh changed the nearest Si's coupling by about 20%, and a weaker one by over a factor of two. Each PAW file was tested on a few small radicals or free ions, against all-electron X2C in PySCF in the same functional, with the coupling's operator by our own code. Each isotope below has VASP's error in a for the worst test with s-like spin, and for the worst with pure p or d spin, whose a comes from polarisation alone, where there was such a test. Those errors are percentages of the all-electron HSE06 value, and a positive one lies on the side away from zero. With p or d spin, much of r²SCAN's and PBEsol's difference from HSE06 in a is this error in the core's treatment, so b and the atoms' spins compare the functionals more fairly. The field gradients weren't tested in that way. Quadrupole couplings of B, Zn, Ga, Ge and In may be somewhat off. Searching 61 defects again, with three times the random moves, found a lower state at 7 of their 183 stable charges (4%).", "definitions": "Couplings are for H = S·A·I, with the state's whole spin S, and include the sign of the isotope's magnetic moment. The isotropic part a is the contact term. The axial part b is half of the dipolar principal value of largest size, so an axial tensor has a + 2b along its axis and a − b across it. At g = 2, 28.0 MHz splits a line by 1 mT. Vzz is the electric field gradient's principal value of largest size, and η is |Vxx − Vyy|/|Vzz|. In the methods other than HSE06, b and Vzz are from the principal values whose axes lie nearest to HSE06's. An atom's spin is the net spin, in electrons, of all the space that is nearer to it than to any other atom, so a vacancy's is shared among its neighbours. The parts by angular momentum are those within its PAW sphere, which misses much of a diffuse orbital and can take in some of a neighbour's. Places are in Å from the defect's middle. They and the axes are in the Cartesian frame of the primitive cell below. A small v is a vacancy.", "notes": ["In HSE06 15% of the net spin lies on the half of the cell's atoms that are furthest from the defect and from its main spins, so its couplings probably depend on the cell's size.", "The quadrupole coupling of Al may be somewhat too small, through its PAW file."], "structure_in_HSE06": {"in_words": "One Al lies on a 4-fold site of C, with 4 C at 1.76 to 1.81 Å.", "atoms_as_element_x_y_z_spin": ["Al 0.00 0.00 0.00 0.11", "C 1.01 -1.01 -1.01 0.01", "C 1.01 1.06 1.06 0.25", "C -1.06 1.06 -1.01 0.25", "C -1.06 -1.01 1.06 0.25"]}, "spin_on_all_atoms_by_element": {"HSE06": {"Al": 0.11, "C": 1.89}, "DD-PBE0": {"Al": 0.11, "C": 1.89}, "r²SCAN": {"Al": 0.09, "C": 1.91}, "PBEsol": {"Al": 0.09, "C": 1.91}}, "isotopes": {"²⁷Al": {"I": "5/2", "γ/2π_MHz/T": 11.103, "Q_barn": 0.1466, "natural_abundance_percent": 100.0, "tests_on_radicals": {"with s-like spin": {"all_electron_a_in_HSE06_MHz": 640, "VASP's_error_percent": {"HSE06": -1, "r²SCAN": -5, "PBEsol": 0}}, "with pure p spin": {"all_electron_a_in_HSE06_MHz": -118, "VASP's_error_percent": {"HSE06": 4, "r²SCAN": 11, "PBEsol": -4}}, "VASP's_error_in_b_in_HSE06_percent": 0}}, "¹³C": {"I": "1/2", "γ/2π_MHz/T": 10.708, "natural_abundance_percent": 1.07, "tests_on_radicals": {"with s-like spin": {"all_electron_a_in_HSE06_MHz": 288, "VASP's_error_percent": {"HSE06": 1, "r²SCAN": 9, "PBEsol": 5}}, "with pure p spin": {"all_electron_a_in_HSE06_MHz": 83.2, "VASP's_error_percent": {"HSE06": 5, "r²SCAN": 40, "PBEsol": 19}}, "VASP's_error_in_b_in_HSE06_percent": 3}}}, "about_the_shells": "No symmetry was imposed on the runs. The approximate point group has those of the crystal's operations that keep the nearby atoms within 0.07 Å (0.2 Å in a flexible network, if its bonds match), and the main spins and their couplings within 15%, in HSE06 or on a mesh if one was run. Spins and tensors are averaged over it, since the supercell and its k-point often have less symmetry than the defect. Where they split like nuclei by more than that, the group found is too low. A shell is the nuclei of one element that lie about as far from the defect's middle and whose principal values match within about 5% of the largest, by symmetry or by chance. Its values are their mean, and its place, neighbours and axis are those of one of them. Only the defect's own atoms, those with the most spin and the most strongly coupled are given, and none that lies nearly as close to the defect's image in the next cell. The values are for one frozen structure, whose spin can be gathered on fewer atoms than ESR finds. A real centre that hops or tunnels between like distortions shows their average, and one on another of the host's sites may differ.", "approximate_point_group": "C3v", "shells": [{"nucleus": "²⁷Al", "count": 1, "role": "the defect's own", "place_Å": "0.00 0.00 0.00", "from_the_nearest_atom_with_the_most_spin_Å": 1.81, "neighbours": "4 C at 1.76 to 1.81 Å", "spin_on_each_atom": {"HSE06": 0.113, "DD-PBE0": 0.107, "r²SCAN": 0.089, "PBEsol": 0.091}, "spin_in_its_sphere_in_HSE06": {"s": -0.007, "p": 0.108, "d": 0.046}, "isotropic_a_MHz": {"HSE06": -43.1, "DD-PBE0": -33.5, "r²SCAN": -17.5, "PBEsol": -10.3}, "axial_b_MHz": {"HSE06": -11.7, "DD-PBE0": -10.7, "r²SCAN": -8.43, "PBEsol": -8.34}, "principal_values_in_HSE06_MHz": [-66.5, -31.4, -31.4], "axis_of_b_in_HSE06": "0.58 -0.58 -0.58", "quadrupole_coupling_eQVzz/h_MHz": {"HSE06": -19.4, "DD-PBE0": -18.2, "r²SCAN": -15.4, "PBEsol": -15.2}, "η_in_HSE06": 0.0}, {"nucleus": "¹³C", "count": 3, "role": "the one with the most spin in HSE06", "place_Å": "-1.06 1.06 -1.01", "neighbours": "3 C at 1.49 to 1.50 Å and 1 Al at 1.81 Å", "spin_on_each_atom": {"HSE06": 0.246, "DD-PBE0": 0.226, "r²SCAN": 0.192, "PBEsol": 0.176}, "spin_in_its_sphere_in_HSE06": {"s": 0.009, "p": 0.167}, "isotropic_a_MHz": {"HSE06": 14.5, "DD-PBE0": 11.6, "r²SCAN": 14.5, "PBEsol": 6.12}, "core's_part_of_a_in_HSE06_MHz": -18.2, "axial_b_MHz": {"HSE06": 15.3, "DD-PBE0": 14.0, "r²SCAN": 12.1, "PBEsol": 10.6}, "principal_values_in_HSE06_MHz": [45.1, -1.35, -0.15], "axis_of_b_in_HSE06": "0.55 -0.55 0.63"}, {"nucleus": "¹³C", "count": 9, "place_Å": "-2.71 0.91 -2.68", "from_the_nearest_atom_with_the_most_spin_Å": 2.35, "neighbours": "4 C at 1.53 to 1.55 Å", "spin_on_each_atom": {"HSE06": 0.035, "DD-PBE0": 0.033, "r²SCAN": 0.031, "PBEsol": 0.029}, "spin_in_its_sphere_in_HSE06": {"s": 0.002, "p": 0.025}, "isotropic_a_MHz": {"HSE06": 5.91, "DD-PBE0": 5.3, "r²SCAN": 6.04, "PBEsol": 4.04}, "core's_part_of_a_in_HSE06_MHz": -2.71, "axial_b_MHz": {"HSE06": 2.51, "DD-PBE0": 2.38, "r²SCAN": 2.2, "PBEsol": 1.95}, "principal_values_in_HSE06_MHz": [10.9, 3.52, 3.27], "axis_of_b_in_HSE06": "0.60 -0.44 0.67"}, {"nucleus": "¹³C", "count": 3, "place_Å": "-1.83 1.83 0.00", "from_the_nearest_atom_with_the_most_spin_Å": 1.49, "neighbours": "4 C at 1.49 to 1.56 Å", "spin_on_each_atom": {"HSE06": 0.011, "DD-PBE0": 0.012, "r²SCAN": 0.011, "PBEsol": 0.015}, "spin_in_its_sphere_in_HSE06": {"s": -0.001, "p": 0.006}, "isotropic_a_MHz": {"HSE06": -4.74, "DD-PBE0": -4.08, "r²SCAN": -3.28, "PBEsol": -2.57}, "core's_part_of_a_in_HSE06_MHz": -0.86, "axial_b_MHz": {"HSE06": 1.31, "DD-PBE0": 1.26, "r²SCAN": 1.13, "PBEsol": 1.07}, "principal_values_in_HSE06_MHz": [-6.14, -5.97, -2.12], "axis_of_b_in_HSE06": "0.64 -0.64 0.43"}, {"nucleus": "¹³C", "count": 6, "place_Å": "-1.82 0.02 -1.79", "from_the_nearest_atom_with_the_most_spin_Å": 1.5, "neighbours": "4 C at 1.50 to 1.56 Å", "spin_on_each_atom": {"HSE06": 0.022, "DD-PBE0": 0.023, "r²SCAN": 0.02, "PBEsol": 0.023}, "spin_in_its_sphere_in_HSE06": {"s": -0.001, "p": 0.015}, "isotropic_a_MHz": {"HSE06": -3.65, "DD-PBE0": -3.19, "r²SCAN": -2.12, "PBEsol": -2.06}, "core's_part_of_a_in_HSE06_MHz": -1.79, "axial_b_MHz": {"HSE06": 1.81, "DD-PBE0": 1.72, "r²SCAN": 1.57, "PBEsol": 1.43}, "principal_values_in_HSE06_MHz": [-6.09, -4.82, -0.03], "axis_of_b_in_HSE06": "0.65 -0.03 0.76"}, {"nucleus": "¹³C", "count": 1, "place_Å": "1.01 -1.01 -1.01", "from_the_nearest_atom_with_the_most_spin_Å": 2.93, "neighbours": "3 C at 1.51 Å and 1 Al at 1.76 Å", "spin_on_each_atom": {"HSE06": 0.006, "DD-PBE0": 0.007, "r²SCAN": 0.007, "PBEsol": 0.009}, "spin_in_its_sphere_in_HSE06": {"s": -0.001, "p": 0.005}, "isotropic_a_MHz": {"HSE06": -2.92, "DD-PBE0": -2.52, "r²SCAN": -1.64, "PBEsol": -1.61}, "core's_part_of_a_in_HSE06_MHz": -0.61, "axial_b_MHz": {"HSE06": -0.3, "DD-PBE0": -0.32, "r²SCAN": -0.37, "PBEsol": -0.35}, "principal_values_in_HSE06_MHz": [-3.53, -2.62, -2.62], "axis_of_b_in_HSE06": "0.58 -0.58 -0.58"}, {"nucleus": "¹³C", "count": 6, "place_Å": "-0.01 -3.56 3.58", "from_the_nearest_atom_with_the_most_spin_Å": 3.73, "neighbours": "4 C at 1.53 to 1.54 Å", "spin_on_each_atom": {"HSE06": 0.011, "DD-PBE0": 0.011, "r²SCAN": 0.011, "PBEsol": 0.011}, "spin_in_its_sphere_in_HSE06": {"s": 0.001, "p": 0.008}, "isotropic_a_MHz": {"HSE06": 1.11, "DD-PBE0": 0.99, "r²SCAN": 1.25, "PBEsol": 0.76}, "core's_part_of_a_in_HSE06_MHz": -0.89, "axial_b_MHz": {"HSE06": 0.94, "DD-PBE0": 0.92, "r²SCAN": 0.93, "PBEsol": 0.84}, "principal_values_in_HSE06_MHz": [2.98, 0.24, 0.11], "axis_of_b_in_HSE06": "-0.17 0.72 -0.67"}, {"nucleus": "¹³C", "count": 3, "place_Å": "-2.70 0.90 0.90", "from_the_nearest_atom_with_the_most_spin_Å": 2.53, "neighbours": "4 C at 1.54 to 1.56 Å", "spin_on_each_atom": {"HSE06": 0.009, "DD-PBE0": 0.009, "r²SCAN": 0.009, "PBEsol": 0.009}, "spin_in_its_sphere_in_HSE06": {"p": 0.007}, "isotropic_a_MHz": {"HSE06": 0.89, "DD-PBE0": 0.79, "r²SCAN": 1.07, "PBEsol": 0.62}, "core's_part_of_a_in_HSE06_MHz": -0.74, "axial_b_MHz": {"HSE06": 0.65, "DD-PBE0": 0.65, "r²SCAN": 0.67, "PBEsol": 0.61}, "principal_values_in_HSE06_MHz": [2.18, 0.68, -0.2], "axis_of_b_in_HSE06": "0.00 -0.71 0.71"}], "zero_field_splitting": {"about": "It's for H = D(Sz² − S(S+1)/3) + E(Sx² − Sy²), and has only the electrons' magnetic dipole interaction, in one spin-polarised determinant. That leaves out spin–orbit coupling, which matters beside heavier atoms, or where two spins share one atom or a diatomic. It isn't corrected for spin contamination, which can change it by tens of per cent. A D or an E under about 150 MHz can be wholly the supercell's, and where E is near D/3, D's sign means little. Unless symmetry makes it zero, a small E beside a large D is rough, and is given only as a bound. It missed its check against 8 measured centres in diamond, SiC and h-BN: HSE06's median error in D's size was 42%, with 6 too large, and PBEsol's was 23%.", "D_MHz": {"HSE06": 1227, "DD-PBE0": 1096, "r²SCAN": 889, "PBEsol": 832}, "size_of_E_MHz": {"HSE06": 0, "DD-PBE0": 0, "r²SCAN": 0, "PBEsol": 0}, "axis_in_HSE06": "0.58 -0.58 -0.58"}, "agreement_between_methods": {"about": "Each is against HSE06. The overlap is 1 − Σ|s − s′|/Σ(|s| + |s′|) over all atoms, and is 1 where their spins are the same. The counts and the mean are over the shells above that have a principal value of 5 MHz or more in HSE06, and the mean is of the changes' sizes, in the principal value whose axis lies nearest to that of HSE06's largest.", "DD-PBE0": {"overlap_of_the_atoms'_spins": 0.96, "shells_with_the_same_sign_of_a": "5 of 5", "same_strongest_shell": true, "mean_change_in_the_largest_principal_value_percent": 12}, "r²SCAN": {"overlap_of_the_atoms'_spins": 0.88, "shells_with_the_same_sign_of_a": "5 of 5", "same_strongest_shell": false, "mean_change_in_the_largest_principal_value_percent": 24}, "PBEsol": {"overlap_of_the_atoms'_spins": 0.86, "shells_with_the_same_sign_of_a": "5 of 5", "same_strongest_shell": false, "mean_change_in_the_largest_principal_value_percent": 39}}, "host_crystal": {"space_group": "Fd-3m", "primitive_cell_Å": ["0.0000 1.7799 -1.7799", "-1.7799 -1.7799 0.0000", "0.0000 1.7799 1.7799"], "supercell_matrix": [[-3, 0, 3], [-3, 0, -3], [-3, -6, -3]], "nearest_image_Å": 10.7}, "run_times": ["a rough start in PBEsol or PBEsol+U, an HSE06 relaxation, and the couplings in HSE06 and then in the three other methods, in VASP (216 atoms): 2,717 s on 16 vCPUs (AMD EPYC)."]}